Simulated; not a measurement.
{"property": "capture of carriers at a defect's level", "host": "hexagonal La₂O₃", "formula": "La2O3", "space_group": "P-3m1", "defect": "C on a site of La", "symbol": "C_La", "level": "(-4/-5)", "series": ["Capture at the levels of C_La in hexagonal La₂O₃", "Capture at the (-4/-5) level of C_La in hexagonal La₂O₃, alone and with a neighbouring defect", "Capture at the (-4/-5) level of defects on a site of La in hexagonal La₂O₃", "Capture at the (-4/-5) level of C on a cation's site, in several hosts"], "method": "Every value is calculated by DFT, and not measured, in our plane-wave PAW DFT code. Each is under its method's name: the screened hybrid HSE06; DD-r²SCAN, which is r²SCAN with a share of 1/ε∞ = 0.225 of unscreened exact exchange; the middle-range hybrid HISS; or plain r²SCAN, whose gap is too narrow. The cell has 120 sites, on r²SCAN's lattice, with one mean-value k-point and smooth cutoffs centred on 510 eV (HSE06 and HISS) and 540 eV (DD-r²SCAN and r²SCAN). Each charge's start came from a search of many sites, shapes and spins in r²SCAN and HSE06, on an earlier build. HSE06 relaxed those starts. To find two states that a downhill path joins, one charge's structure is then given the other charge and relaxed. Each method relaxed both states at those spins, and followed each along the line through the minima, with closed shells kept unpolarised. Lower electronic states were searched for at both minima's structures, and not at the other points. The points take a looser SCF tolerance than the default, which moved a test's energy by under 0.2 meV. Where the carrier leaves its orbital on the defect, the difference of the two curves is extended as a straight line. Levels have Kumagai and Oba's correction (Phys. Rev. B 89, 195205), and count from that method's own band edges. The ions beyond the cell are added, as a second vibration that a point charge displaces, to the relaxation energies, Huang–Rhys factors, light, barriers and cross-sections. Cross-sections follow Alkauskas, Yan and Van de Walle (Phys. Rev. B 90, 075202), on each method's anharmonic curves. All take HSE06's electron–phonon coupling with the bands within 26 meV of the edge, uncorrected for the cell's charge, and a point charge's Sommerfeld factor at HSE06's harmonic mean mass. That analysis is by our own code. There is no spin–orbit coupling, dispersion term, vibrational entropy or narrowing of the gap by vibrations.", "lab_check": {"result": "This kind missed most of the marks that were set before it was compared with measurements. Only its levels passed. The figures are HSE06's, mostly for Si, Ge and GaN, and no gate oxide or silicon nitride was checked.", "levels": "Passed in HSE06 and DD-r²SCAN, and missed in the other two. 55 of 57 were found, and missed by 0.13 eV on average (10% of the gap), and by up to 0.67. DD-r²SCAN's missed by 0.13, HISS's by 0.18 and r²SCAN's by 0.28. Differences within a host missed by 0.14 eV, which is 90% of their mean size, though those over 0.2 eV had the right sign in 93% of pairs. The only three in oxides (Ga₂O₃ and ZnO) were all about 0.4 eV too shallow (34 to 71% of their depth). HSE06's gaps of GaN and AlN are 8% too narrow, and the other hybrids' 5 to 16% too wide. Oxides' gaps may be further off.", "relaxation_energies": "Missed. 20 were too large by 0.17 eV on average (53% of the measured mean), as an offset and not a factor, and the other hybrids' were larger still. In GaN about 0.07 eV of that comes from how the measured ones are defined. Changes within a host were good to 28%, and those over 0.1 eV had the right sign in 96% of pairs. Ten phonon energies were 37% too low, largely as they leave out the ions beyond the cell.", "light": "Missed. All 16 energies were too low, by 0.45 eV on average (17%; DD-r²SCAN's missed by 12% and HISS's by 11%) and by up to 1.3 in ZnO, though changes over 0.2 eV within a host all had the right sign. Ten widths in GaN were within 11% on average, but their order was unreliable.", "cross_sections": "Missed badly. 30 of 44 got a value. The 16 that release under three times their relaxation energy were off by a median factor of 10, and by up to 10⁵. The other 14 were off by a median factor of about 6,000, and by up to 10¹⁰ or more, nearly all too low, as were all 7 at attractive centres.", "barriers": "Missed. The cross-sections' own had a value for only 11, which missed by 0.02 eV on average, or as much as their size. Of the 16 classical barriers on the curves, 8 were under 0.1 eV, and the rest were 0.12 to 2.3 eV. So a high barrier or a small cross-section here doesn't show that the real capture is slow."}, "known_error": "A random sample, of 69 levels of 25 defects, was repeated in HSE06 in a cell about twice as large, at one k-point. In gaps over 2 eV the levels moved by 0.3% of the gap on average, the relaxation energies by 1.5% of their mean and the barriers by 5% of theirs. In narrower gaps those were 1.3%, 7% and 27%, the last mostly in a few cases. Cross-sections typically moved under twofold, but at worst by over 10⁵ (in Ge). By the later, fuller set of those repeats, about one in nine distances between the minima, and one in seven Huang–Rhys factors, moved by 10% or more. Searching 26 crossings in all coordinates changed their barriers by about 20% of their mean, and lowered 5 by over 0.1 eV. In a small cell, VASP's HSE06 repeated 172 sums of the two relaxation energies to 0.3% of their mean in the wider gaps, and to 0.5% in the narrower. In one more it ended in another electronic state, and was 55% higher. A barrier that rests on an extended curve is rough. Searching 61 defects again, with three times the random moves, found a lower state at 7 of their 183 stable charges (4%).", "definitions": "Q is the mass-weighted distance along the straight line from the higher charge's minimum (x = 0) to the lower's (x = 1). A charge's relaxation energy is its energy at the other's structure above its own minimum. Its phonon energy is from the cell's curvature along Q about that minimum, and its Huang–Rhys factor counts the phonons in its relaxation. A barrier on the curves is the least classical energy at which the two states meet, with the carrier at its band's edge. Tunnelling or a crossing off the line can make a real activation energy far lower, and a repulsive centre's field adds to it. Marcus's is (released − λ)²/4λ, for the mean relaxation energy λ, where the two are within twofold. A capture is inverted if it releases more than the final charge's relaxation energy. Light's energies are vertical ones, between the level and that band's edge. They're given where they lie in the gap and both charges keep the carrier on the defect, and don't show that it glows. A width is at half height, for a Gaussian. It takes one vibration along the line for all those in the cell, and so is narrower than they would give wherever soft and stiff ones both take part. A cross-section is for direct capture by many phonons alone, into one final structure, and is the coefficient over √(3kT/m), with the density-of-states mass. It leaves out capture through excited or hydrogen-like states, other vibrations, Auger capture and light, so a real one can be far larger. The carrier is taken to be in its band, though many oxides trap holes by themselves. A host's atom between the sites, with an empty site beside it, has sometimes just swung aside by about 1 Å, with its bonds whole. A small v is a vacancy.", "notes_with_values_in_HSE06_unless_they_name_another_method": ["In this host HSE06 traps a hole with no defect, about 0.29 eV from its band's edge. So a defect binds one only by as much as its level is deeper than that.", "Some of these results are doubtful; see the notes after them."], "band_gap_eV": {"HSE06": 5.24, "DD-r²SCAN": 6.03, "HISS": 5.89, "r²SCAN": 4.23}, "level_above_valence_band_eV": {"HSE06": 4.36, "DD-r²SCAN": 4.92, "HISS": 5.06, "r²SCAN": 3.63}, "distance_between_the_minima_u½Å": {"HSE06": 4.78, "DD-r²SCAN": 4.58, "HISS": 4.86, "r²SCAN": 4.1}, "longest_move_of_an_atom_Å": {"HSE06": 0.48, "DD-r²SCAN": 0.46, "HISS": 0.51, "r²SCAN": 0.39}, "part_of_each_relaxation_energy_from_ions_beyond_the_cell_eV": 0.31, "states": [{"charge": -4, "net_spin_μB": 1, "structure_in_HSE06": "One C lies 0.38 Å from a 6-fold site of O, with 1 O at 1.33 Å and 5 La at 2.44 to 2.90 Å. A 7-fold site of La is empty, 3.10 Å from the C. Of the host's other atoms, these have drawn together: O–La from 3.68 to 2.64 Å.", "relaxation_energy_eV": {"HSE06": 1.04, "DD-r²SCAN": 1.05, "HISS": 1.1, "r²SCAN": 0.93}, "phonon_energy_meV": {"HSE06": 17, "DD-r²SCAN": 17, "HISS": 17, "r²SCAN": 17}, "Huang_Rhys_factor": {"HSE06": 49.0, "DD-r²SCAN": 49.0, "HISS": 51.0, "r²SCAN": 42.0}}, {"charge": -5, "net_spin_μB": 0, "structure_in_HSE06": "One C lies 0.53 Å from a 6-fold site of O, with 1 O at 1.38 Å and 5 La at 2.28 to 2.68 Å. A 7-fold site of La is empty, 3.25 Å from the C. Of the host's other atoms, these have drawn together: O–La from 3.68 to 2.64 Å.", "relaxation_energy_eV": {"HSE06": 0.97, "DD-r²SCAN": 1.01, "HISS": 1.05, "r²SCAN": 0.88}, "phonon_energy_meV": {"HSE06": 21, "DD-r²SCAN": 22, "HISS": 23, "r²SCAN": 22}, "Huang_Rhys_factor": {"HSE06": 36.0, "DD-r²SCAN": 36.0, "HISS": 37.0, "r²SCAN": 31.0}}], "electron_capture": {"reaction": "C_La(-4) + e⁻ → C_La(-5)", "centre": "repulsive", "energy_released_eV": {"HSE06": 0.88, "DD-r²SCAN": 1.11, "HISS": 0.83, "r²SCAN": 0.6}, "barrier_on_the_curves_eV": {"HSE06": 0.0, "DD-r²SCAN": 0.0, "HISS": 0.02, "r²SCAN": 0.03}, "Marcus's_barrier_eV": {"HSE06": 0.0, "DD-r²SCAN": 0.0, "HISS": 0.01, "r²SCAN": 0.03}, "emitted_light_eV": {"DD-r²SCAN": 0.1}, "absorbed_light_that_frees_the_carrier_eV": {"HSE06": 1.92, "DD-r²SCAN": 2.16, "HISS": 1.94, "r²SCAN": 1.53}, "doubts_on_the_cross_section": "The coupling is that of one of several orbitals of nearly the same energy, so the carrier's own may differ. A point charge overstates the repulsion of so heavy or weakly screened a carrier.", "direct_multiphonon_cross_section_at_300_K_cm²": {"HSE06": 6.5e-19, "DD-r²SCAN": 6.1e-19, "HISS": 4e-19, "r²SCAN": 1.6e-19}, "its_range_among_the_hybrids_in_decades": 0.2, "in_HSE06": {"coupling_eV_per_u½Å": 0.017, "coupling_taken_at": "C_La(-5)", "Sommerfeld_factor_at_300_K": 3.6e-05, "coefficient_at_300_K_cm³_per_s": 7.4e-12, "cross_section_cm²": {"150 K": 3.5e-20, "450 K": 2.4e-18}, "its_activation_energy_near_300_K_eV": 0.09}}, "hole_capture": {"reaction": "C_La(-5) + h⁺ → C_La(-4)", "centre": "attractive", "energy_released_eV": {"HSE06": 4.36, "DD-r²SCAN": 4.92, "HISS": 5.06, "r²SCAN": 3.63}, "barrier_rests_on_an_extended_curve_in": "HSE06, DD-r²SCAN, HISS and r²SCAN", "barrier_on_the_curves_eV": {"HSE06": "over 2.5", "DD-r²SCAN": "over 2.5", "HISS": "over 2.5", "r²SCAN": "over 2.5"}, "Marcus's_barrier_eV": {"HSE06": "over 2.5", "DD-r²SCAN": "over 2.5", "HISS": "over 2.5", "r²SCAN": 2.04}, "emitted_light_eV": {"HSE06": 3.32, "DD-r²SCAN": 3.87, "HISS": 3.95, "r²SCAN": 2.7}, "its_width_at_0_K_eV": {"HSE06": 0.42, "DD-r²SCAN": 0.43, "HISS": 0.43, "r²SCAN": 0.41}, "absorbed_light_that_frees_the_carrier_eV": {"DD-r²SCAN": 5.93}, "doubts_on_the_cross_section": "In HSE06 the capture releases over three times its relaxation energy, where one vibration gives far too little, and other routes usually take over. An attractive centre often captures much faster through its hydrogen-like states.", "direct_multiphonon_cross_section_at_300_K_cm²": {"HSE06": "under 1e-24", "DD-r²SCAN": "under 1e-24", "HISS": "under 1e-24", "r²SCAN": "under 1e-24"}, "in_HSE06": {"coupling_eV_per_u½Å": 0.022, "coupling_taken_at": "C_La(-4)", "Sommerfeld_factor_at_300_K": 42.0}}, "agreement_between_methods": {"the_level_lies": {"in the gap's upper half": "HSE06, DD-r²SCAN, HISS and r²SCAN"}, "the_lower_barrier_on_the_curves_is": {"the electron's": "HSE06, DD-r²SCAN, HISS and r²SCAN"}, "the_electron's_capture_is": {"not inverted": "HSE06, HISS and r²SCAN", "inverted": "DD-r²SCAN"}, "the_hole's_capture_is": {"inverted": "HSE06, DD-r²SCAN, HISS and r²SCAN"}, "range_of_λ_among_the_hybrids_as_percent_of_its_mean": 7}, "atoms_in_HSE06": {"orbital_that_takes_the_carrier": "By Löwdin's projections at x = 0.4 and one k-point, which can make like atoms differ, it has 33% on C1 (mostly p), 16% on O1 (mostly p), 13% on La1 (mostly d), 11% on La5 (mostly d) and 9% on La2 (mostly d), and 1% on the half of the atoms that is furthest from the defect.", "bonds_and_near_distances_that_change_most_Å_from_-4_to_-5": ["O1–La4 3.148 → 2.636", "O1–La2 3.241 → 2.818", "La3–O1 2.518 → 2.823", "La5–C1 2.897 → 2.684", "O7–La2 2.919 → 3.085", "La1–C1 2.438 → 2.277"], "columns": "atom | place at x = 0, in Å from the defect's middle | move to x = 1, in Å | moments at x = 0 and 1, in μB | Bader charges likewise", "nearest_atoms": ["C1 | -0.04 -1.27 -0.89 | 0.08 -0.18 -0.02 | 0.39 0.00 | -0.51 -0.91", "O1 | 0.51 -0.39 -0.06 | -0.47 -0.02 0.07 | 0.22 0.00 | -1.27 -1.29", "La1 | 0.00 -3.31 -2.22 | 0.04 -0.01 0.01 | 0.09 0.00 | 2.01 1.92", "O2 | 0.04 3.69 1.67 | 0.00 0.01 0.04 | 0.00 0.00 | -1.38 -1.38", "O3 | -2.13 0.02 1.68 | -0.10 0.04 0.09 | 0.00 0.00 | -1.37 -1.36", "La2 | -1.93 0.08 -2.13 | 0.09 -0.11 0.08 | 0.09 0.00 | 2.07 2.04", "La3 | 1.95 0.05 -2.08 | -0.02 -0.08 0.02 | 0.02 0.00 | 2.07 2.04", "La4 | -1.90 -2.13 0.97 | 0.08 0.10 -0.04 | 0.03 0.00 | 2.05 2.04", "O4 | 2.38 -0.02 1.84 | -0.07 0.08 -0.07 | 0.01 0.00 | -1.35 -1.36", "La5 | 1.99 -2.11 1.00 | -0.09 0.07 -0.07 | 0.08 0.00 | 2.09 2.04", "O5 | -2.01 -2.21 -2.89 | -0.02 -0.06 -0.08 | 0.01 0.00 | -1.40 -1.40", "O6 | 2.07 -2.25 -2.86 | 0.04 -0.01 -0.10 | 0.01 0.00 | -1.41 -1.40", "O7 | -2.21 2.61 -0.71 | 0.00 0.08 0.06 | 0.00 0.00 | -1.45 -1.45", "O8 | 2.29 2.65 -0.67 | -0.02 0.04 0.02 | 0.00 0.00 | -1.45 -1.45"]}, "curves_in_HSE06": {"columns": "x | Q in u½Å | the cell's energy in eV above its own minimum, of C_La(-4) | of C_La(-5). Brackets mark a point that the curve leaves out, as one charge's electrons are changing their state there or before it, and a dash one that wasn't obtained.", "points": ["-1.50 | -7.18 | 2.578 | –", "-1.13 | -5.41 | 1.405 | (2.817)", "-0.79 | -3.79 | 0.637 | 1.894", "-0.46 | -2.19 | 0.188 | 1.241", "0.00 | 0.00 | 0.000 | 0.666", "0.20 | 0.96 | 0.027 | 0.477", "0.40 | 1.91 | 0.106 | 0.306", "0.60 | 2.87 | 0.238 | 0.155", "0.80 | 3.83 | 0.440 | 0.044", "1.00 | 4.78 | 0.732 | 0.000", "1.37 | 6.54 | (1.544) | 0.199", "1.62 | 7.76 | – | 0.630", "1.90 | 9.07 | – | 1.425", "2.17 | 10.37 | – | 2.627"]}, "host_crystal": {"primitive_cell_Å": ["3.9352 0.0000 0.0000", "-1.9676 3.4080 0.0000", "0.0000 0.0000 6.1270"], "supercell_matrix": [[2, 4, 0], [2, -2, 0], [-1, -2, -2]], "nearest_image_Å": 13.6, "means_over_directions_in_r²SCAN": {"optical_permittivity": 4.45, "static_permittivity": 26.2, "mean_longitudinal_optical_phonon_meV": 64}, "masses_of_one_band_and_valley_in_HSE06": {"electron": {"density_of_states": 1.0, "harmonic_mean": 1.0}, "hole": {"density_of_states": 2.3, "harmonic_mean": 1.9}}}, "notes_on_the_results": {"notes_with_values_in_HSE06_unless_they_name_another_method": ["The search for starts, in HSE06 or r²SCAN, met a state well under its own lowest C_La(-4), at this charge or another, in which the host had rearranged further or another defect had formed. That state wasn't taken as a start.", "The search for starts, in HSE06 or r²SCAN, met a state well under its own lowest C_La(-5), at this charge or another, in which the host had rearranged further or another defect had formed. That state wasn't taken as a start.", "In HSE06, DD-r²SCAN, HISS and r²SCAN the charge correction of C_La(-5) is large or fits poorly, so the level is less sure."]}, "run_times": ["HSE06 relaxation and search for lower electronic states in our DFT code, 3 runs (120 atoms): 23 to 68 s each on one H100.", "HSE06 in our DFT code: both charges' relaxations, the points of both curves, and the searches for lower electronic states (120 atoms): 194 s on one H100.", "HSE06 relaxation of the perfect supercell, and band edges in the primitive cell, in our DFT code (120 atoms): 19 s on one H200.", "HSE06 electron–phonon couplings with the band edges in our DFT code (120 atoms): 218 s on one H100.", "DD-r²SCAN in our DFT code: both charges' relaxations, the points of both curves, and the searches for lower electronic states (120 atoms): 277 s on one H100.", "DD-r²SCAN relaxation of the perfect supercell, and band edges in the primitive cell, in our DFT code (120 atoms): 19 s on one H200.", "HISS in our DFT code: both charges' relaxations, the points of both curves, and the searches for lower electronic states (120 atoms): 255 s on one H100.", "HISS relaxation of the perfect supercell, and band edges in the primitive cell, in our DFT code (120 atoms): 31 s on one H200.", "r²SCAN in our DFT code: both charges' relaxations, the points of both curves, and the searches for lower electronic states (120 atoms): 1,190 s on 32 vCPUs (AMD EPYC 9755).", "r²SCAN relaxation of the perfect supercell, and band edges in the primitive cell, in our DFT code (120 atoms): 18 s on 32 vCPUs (AMD EPYC)."]}